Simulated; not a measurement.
{"formula": "TlAgMnBr6", "space_group": "P312", "property": "Bader charges", "method": {"name": "r²SCAN+U+rVV10 (U = 1.7 eV on Mn), with Bader's analysis of the density", "program": "our DFT code", "known_error": "In our tests on over 100 crystals, our DFT code's and VASP's mean charges of an element differed by 0.01 e in the median, and by about 0.3 e at most, in perchlorates, where our DFT code's match a calculation with all the electrons."}, "notes": ["A Bader charge is not an oxidation state: in a salt it's usually smaller, and in an alloy it also counts how the atoms share the space.", "Our own script averages the atoms' charges, and gives any maximum of the density on a bond between two like atoms of a non-metal or metalloid to those atoms.", "Electrons between the atoms, as in an electride, count as an atom's unless the density has a maximum there.", "The values leave out spin–orbit coupling.", "The remaining notes are on the crystal's structure and ground state.", "r²SCAN+U+rVV10 can choose the wrong magnetic order, or give one to a crystal that really has none."], "caution": "The crystal's structure or ground state is in some doubt; see the notes after the results.", "structure": {"cell": {"a": 6.817, "c": 6.267}, "sites": [["Tl", "1a", 0, 0, 0], ["Ag", "1d", "1/3", "2/3", 0.5], ["Mn", "1f", "2/3", "1/3", 0.5], ["Br", "6l", 0.3475, 0.0084, 0.7491]], "relaxed_in": "r²SCAN+U+rVV10 (U = 1.7 eV on Mn)", "starting_structure": "a calculated one from the Alexandria database"}, "values": {"mean_charges_e": {"Tl": 1.09, "Ag": 0.58, "Mn": 1.37, "Br": -0.51}, "mean_basin_volumes_Å3": {"Tl": 21.1, "Ag": 18.3, "Mn": 12.3, "Br": 33.4}}, "ground_state": {"method": "r²SCAN+U+rVV10", "program": "our DFT code", "energy_above_hull_meV_per_atom": 48, "magnetic_order": "antiferromagnetic", "kind_of_order_is_decided_in_this_method": false}, "notes_on_the_results": {"notes": ["The remaining notes are on the crystal's structure and ground state.", "The magnetic order is undecided, since the lowest states are too close to rank with confidence.", "The crystal comes out as a metal with its U, which suits insulators: a U favours moments, and an order of charges or orbitals that would open a gap can be missed."]}, "run_times": {"this_property": ["Our DFT code, r²SCAN+U+rVV10 single point with Bader charges (18 atoms, 256 k-points, spin-polarised): 2.5 min on 16 vCPUs (Intel Xeon)."]}}